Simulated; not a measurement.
{"formula": "VPt3", "space_group": "Pm-3m", "property": "thermal expansion", "method": {"name": "the quasi-harmonic approximation to first order (Grüneisen's relation), by finite displacements in r²SCAN", "program": "The DFT code for the forces and stresses, with our own scripts for the phonons and their sums", "known_error": "In our test of r²SCAN on 24 metals, mostly elements, the mean coefficient near 300 K was typically 10% from the measured one, and nine in ten were within 27%."}, "notes": ["The phonons are frozen waves at 2 special wavevectors, in supercells of up to 16 atoms, with the crystal pulled and pushed by up to 0.8%.", "The modes and the stiffness are kept as at 0 K, so above 300 K a real crystal's coefficient usually rises further than these do.", "The full quasi-harmonic approximation, which lets the crystal soften as it swells, is no surer than the first order. Here the full approximation takes each frequency as a straight line in the strain. In our test on seven cubic crystals, a fifth to a third of its rise over the first-order value came from that simplification.", "In our test, a finer set of wavevectors typically moved the Grüneisen parameter of a group of modes by under 0.1, but by up to 0.4, and its mean frequency by up to 6%.", "The listed modes are at the volume of 0 K, and their Grüneisen parameters are for pressure from all sides. A single mode's is less sure than a group's, above all at a low frequency.", "Left out are defects, melting and other changes of phase, and any anharmonicity beyond the modes' shift with strain.", "The spins are held in their order of 0 K at every temperature, so the change of volume as that order is lost, as in Invar, is left out too, as is their heat capacity.", "In our test of r²SCAN on magnetic metals, the mean coefficient was 1% too high for Fe, 18% too high for Co, 19% too low for Ni (against values from memory), and 2.4 times the measured one for Cr, which is near its Néel point.", "A mean coefficient is over the directions, and at one temperature unless a range is named. The bulk moduli are Reuss's bound. Those at 0 and 300 K are the static lattice's at those temperatures' volumes, so they have only the softening that comes from swelling. The modes are grouped by frequency, and their Grüneisen parameters are weighted by heat capacity. Those, the thermal pressures and any compliances are at the volume of 0 K with zero-point motion, and the mean coefficient is the thermal pressure over three times the modulus there.", "Wavevectors q are in the reciprocal axes of the conventional cell.", "The values leave out spin–orbit coupling.", "The remaining notes are on the crystal's structure and ground state.", "r²SCAN can give a metal moments that are too large, or that the real one lacks, and can choose the wrong order."], "values": {"mean_linear_expansion_at_300_K_1e-6_per_K": 8.8, "mean_linear_expansion_by_temperature_1e-6_per_K": {"100 K": 6.5, "200 K": 8.3, "300 K": 8.8, "400 K": 8.9, "500 K": 9.0, "700 K": 9.1, "1000 K": 9.2, "1300 K": 9.2}, "mean_linear_expansion_from_300_to_1000_K_1e-6_per_K": 9.1, "fully_quasi_harmonic_expansion_at_300_K_1e-6_per_K": 9.3, "mean_gruneisen_parameter_at_300_K": 2.37, "mean_frequency_by_third_of_the_modes_cm-1": {"lowest": 87, "middle": 138, "highest": 198}, "gruneisen_parameter_by_third_of_the_modes": {"lowest": 2.4, "middle": 2.4, "highest": 2.5}, "part_of_mean_expansion_by_third_of_the_modes_1e-6_per_K": {"lowest": 2.9, "middle": 2.9, "highest": 2.9}, "thermal_pressure_at_300_K_MPa_per_K": 6.5, "zero_point_swelling_percent_of_volume": 0.28, "volume_at_300_K_Å3_per_atom": 14.94, "density_at_300_K_g_per_cm3": 17.67, "static_bulk_modulus_GPa": 250, "bulk_modulus_at_0_K_GPa": 247, "bulk_modulus_at_300_K_GPa": 241, "heat_capacity_at_constant_pressure_at_300_K_J_per_K_mol_atoms": 25.0, "specific_heat_at_300_K_J_per_g_K": 0.157, "electrons_part_of_heat_capacity_J_per_K_mol_atoms": 0.7, "calculated_wavevectors": [{"at": "q = (1/4, 1/4, 0)", "percent_of_zone": 50.0, "modes_as_cm-1_and_gruneisen_parameter": [[62, 1.6], [74, 2.7], [98, 2.5], [107, 2.6], [108, 2.9], [128, 2.7], [153, 2.2], [165, 2.5], [178, 2.32], [189, 2.66], [199, 2.65], [220, 2.21]]}, {"at": "q = (1/2, 1/4, 1/4)", "percent_of_zone": 50.0, "modes_as_cm-1_and_gruneisen_parameter": [[80, 2.4], [81, 2.1], [87, 2.2], [110, 2.4], [131, 2.4], [139, 2.2], [139, 2.2], [140, 2.6], [187, 2.51], [192, 2.87], [208, 2.53], [210, 2.43]]}]}, "measured": ["Measured: volume 14.49 Å³/atom (diffraction)."], "structure": {"cell": {"a": 3.899}, "sites": [["V", "1a", 0, 0, 0], ["Pt", "3c", 0, 0.5, 0.5]], "relaxed_in": "r²SCAN", "starting_structure": "a measured one from the Crystallography Open Database"}, "ground_state": {"method": "r²SCAN", "program": "dft", "energy_above_hull_meV_per_atom": 0, "magnetic_order": "ferromagnetic"}, "notes_on_the_results": {"notes": ["The wavevectors were chosen by the learned potential PET-OMat, which gives 9.6 × 10⁻⁶/K for the mean coefficient at 300 K, on a structure that the potential relaxed and DFT didn't. In our tests such a set typically missed a denser one's mean coefficient by 1%, and one time in ten by 4%.", "No mode at these wavevectors has a negative Grüneisen parameter.", "In DFT the crystal has no imaginary mode at the wavevectors that were calculated for these numbers, near the volume that zero-point motion gives it. The electrons are smeared by 0.25 eV, which can hide an instability that comes from states near the Fermi level. The crystal is stable throughout the zone in the learned potential PET-OMat, on a structure that the potential relaxed and DFT didn't.", "A separate calculation of its harmonic spectrum, by frozen waves, found no imaginary mode at its own wavevectors."]}, "run_times": {"this_property": ["The learned potential PET-OMat, relaxation, and quasi-harmonic phonons in supercells (4-atom unit cell): 22 s on 4 vCPUs (AMD EPYC).", "r²SCAN single point, 6 runs (4 atoms, 2,916 k-points, spin-polarised): 8 to 27 s each on 4 vCPUs, summing to 92 s.", "r²SCAN single point, 10 runs (16 atoms, 120 k-points, spin-polarised): 34 to 99 s each on 16 vCPUs, summing to 11 min.", "Together these used 3.1 vCPU-hours."]}}